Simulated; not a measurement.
{"formula": "YTc2", "space_group": "P6_3/mmc", "property": "optical response and colour of a metal", "method": {"name": "r²SCAN", "program": "dft", "known_error": "In our tests on 21 metals, its reflectance near 633 nm missed the measured one by 4 percentage points in the median, but by 19 to 28 in copper, TiN and AuAl₂, and in an earlier test by 38 in VN."}, "notes": ["The spectrum is that of independent particles, without local fields or spin–orbit coupling. The free electrons' damping isn't calculated, but taken as 0.1 eV. The transitions between bands are smeared by 0.1 eV, and their lifetimes, which would smooth peaks and dips, are left out.", "A reflectance is a flat surface's at normal incidence, and the colour is that of its mirror reflection in daylight. They and ε are means over polarisations. The film is free-standing and has that mean ε, and the sunlight is AM1.5G. The sphere is far smaller than the wavelength, and a value for a range is a mean over photon energy.", "The lowest plasmon is taken as the first energy at which ε₁ rises through zero with an ε₂ under 2, or under 5 if that zero is sharp. The strongest peak of energy loss can lie far higher. Over 8 eV ε₁ often grazes zero, so the plasmon can be many eV wide, and another zero could have counted. Its energy hasn't been tested against measurement."], "values": {"unscreened_plasma_energy_of_free_electrons_eV": 4.02, "least_unscreened_plasma_energy_over_polarisations_eV": 3.93, "polarisation_of_plasmon_and_onset": "none, as they are those of the mean ε", "lowest_plasmon_eV": 10.05, "interband_onset_eV": null, "reflectance_percent": {"450 nm": 61, "550 nm": 63, "633 nm": 65, "650 nm": 65}, "permittivity_at_633_nm": {"ε1": -8.3, "ε2": 29}, "interband_ε2": {"0.5 eV": 101, "0.75 eV": 84, "1 eV": 66, "1.25 eV": 50, "1.5 eV": 42, "2 eV": 28, "3 eV": 18, "5 eV": 7.5}, "plasmonic_quality_−ε1/ε2_at_633_nm": 0.29, "colour_CIELAB": {"L*": 83, "a*": 0, "b*": 2, "C*": 2}, "sunlight_absorbed_by_an_opaque_piece_percent": 33, "daylight_through_a_10_nm_film_percent": 16, "width_of_hyperbolic_range_eV": 0.0, "absorption_of_a_small_sphere_in_water_um2_per_um3": {"400 to 700 nm": 12, "700 to 1350 nm": 3.1}, "mean_interband_ε2_from_800_to_2500_nm": 66}, "structure": {"cell": {"a": 5.36, "c": 8.843}, "sites": [["Y", "4f", "1/3", "2/3", 0.0625], ["Tc", "2a", 0, 0, 0], ["Tc", "6h", 0.829, 0.658, 0.25]], "relaxed_in": "r²SCAN", "starting_structure": "a calculated one from the Materials Project"}, "ground_state": {"method": "r²SCAN", "program": "dft", "energy_above_hull_meV_per_atom": 0, "magnetic_order": "none"}, "notes_on_the_results": {"notes": ["The free electrons' plasma energy is 4.02 eV (4.1 across c and 3.9 along c). With the transitions between bands, the lowest plasmon lies at 10.05 eV, where the mean ε₁ rises through zero and ε₂, with the free electrons' part, is 1.0.", "The mean ε₂ of the transitions between bands is already over 1 at 0.3 eV, the lowest energy that is looked at, so no onset is given. A clear window, in which it stays under 1 just above the plasmon, is looked for only where the plasmon lies under 5 eV.", "At 633 nm, depending on the polarisation, it reflects 66% across c and 62% along c, a contrast of 4 points.", "The absorption of a small sphere of it in water has no strong, clear peak between 0.5 and 5 eV, but rises to 67 μm² per μm³ by 5 eV. The sphere's plasmon needs ε₁ near −3.5 and a small ε₂.", "From 0.68 eV to 0.78 eV, ε₁ is negative for one polarisation and positive for another. But to count as hyperbolic it has to be larger in size than ε₂ in both, and no such range is 0.05 eV wide. Within that stretch it comes nearest at 0.72 eV, where ε is −21 + 92i across c and 0.49 + 93i along c."]}, "run_times": {"this_property": ["r²SCAN single point with independent-particle optics (12 atoms, 320 k-points, 125 empty bands): 53 min on 4 vCPUs (AMD EPYC)."]}}